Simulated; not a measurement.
{"formula": "ScAlTeO6", "space_group": "P-31c", "property": "orbital make-up of the electronic states", "method": {"name": "r²SCAN, with Löwdin's projections of the states", "program": "our DFT code", "known_error": "In our tests on 61 crystals, our DFT code and VASP agreed within 0.05 eV on a centre and 1 point on a share nine times in ten, but another choice of orbitals often changes a share by 10 to 60% of itself, and typically moves a centre by 0.1 eV, or by 0.3 for an early metal's d and 0.7 for a metal's p."}, "notes": ["Our DFT code projects the states on free atoms' orbitals, made orthogonal by Löwdin's method, and our own script averages over energy, so counts and shares are approximate.", "A shell's centre is the mean energy of the middle 80% of its filled states, over all its element's atoms, and its marks are the means around their 10% and 90% points. Its count includes its share of the bonds, so a formally empty shell has one too.", "What a shell has below the lowest energy that is counted, as in the 2s bands of N, O and F, is left out, so its count can be short.", "Energies are from the valence-band top, and states are counted down to −12 eV, or −17 for Te 5s. A shell may have gaps between its marks, so its centre is a mean and needn't be a level. Weight in a distant band can pull a mark far out, and the centre too.", "The shares of the highest filled and the lowest empty state are means over any states that are degenerate with them. Those within 0.3 eV can differ, since a flatter band nearby can outweigh that state.", "The rest of the states lies in shells that aren't named, such as most elements' outer s, or in no orbital, as between the atoms. Most metals' empty p shells aren't projected on, so their neighbours' counts and shares take in part of that weight.", "The d shell of Sc is wide enough to take in part of the neighbours' states, so its weight in the filled states can be too high.", "These states are calculated without spin–orbit coupling, which would split Te 5p.", "The remaining notes are on the crystal's structure and ground state.", "The gap in r²SCAN is typically 20 to 30% too narrow, by our tests."], "values": {"filled_shells": {"Sc 3d": {"electrons_per_atom": 1.0, "centre_eV": -2.81, "lower_mark_eV": -5.5, "upper_mark_eV": -0.8}, "Al 3p": {"electrons_per_atom": 0.6, "centre_eV": -3.67, "lower_mark_eV": -5.5, "upper_mark_eV": -1.9}, "Te 5s": {"electrons_per_atom": 0.7, "centre_eV": -9.11, "lower_mark_eV": -9.3, "upper_mark_eV": -8.5}, "Te 5p": {"electrons_per_atom": 1.2, "centre_eV": -5.22, "lower_mark_eV": -5.7, "upper_mark_eV": -3.5}, "O 2p": {"electrons_per_atom": 5.0, "centre_eV": -2.37, "lower_mark_eV": -5.4, "upper_mark_eV": -0.4}}, "shares_within_0.3_eV_of_the_valence_band_top_percent": {"O 2p": 96, "Sc 3d": 2, "the rest": 1}, "shares_within_0.3_eV_of_the_conduction_band_bottom_percent": {"Sc 3d": 49, "O 2p": 23, "Te 5s": 22, "the rest": 5}, "shares_of_the_highest_filled_state_percent": {"O 2p": 98, "Sc 3d": 1, "the rest": 1}, "shares_of_the_lowest_empty_state_percent": {"Sc 3d": 51, "Te 5s": 22, "O 2p": 22, "the rest": 5}}, "structure": {"cell": {"a": 4.957, "c": 9.149}, "sites": [["Sc", "2b", 0, 0, 0], ["Al", "2c", "1/3", "2/3", 0.25], ["Te", "2d", "2/3", "1/3", 0.25], ["O", "12i", 0.0026, 0.355, 0.1361]], "relaxed_in": "r²SCAN", "starting_structure": "a calculated one from the Alexandria database"}, "ground_state": {"method": "r²SCAN", "program": "our DFT code", "energy_above_hull_meV_per_atom": 24, "magnetic_order": "none"}, "run_times": {"this_property": ["Our DFT code, r²SCAN single point with density of states (18 atoms, 108 k-points, 1,014-point k-mesh for the density of states): 12 s on 16 vCPUs (AMD EPYC)."]}}